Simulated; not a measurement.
{"film": "amorphous InGaZnO₄ of low density (5.24 g/cm³)", "defect": "one added H", "method": "Plane-wave PAW DFT in VASP 6.6.1, with the potentials In_d, Ga_d_GW, Zn, O and H, at 450 eV, in a periodic amorphous cell of about 72 metal atoms, made self-consistent at the one k-point (¼, ¼, ¼). Each run begins with a rough one in PBEsol, which in a charged cell gives a BRMIX warning, as it starts from neutral atoms. Every run is a single point at a structure that r²SCAN relaxed in our DFT code, in a cell that a learned potential had quenched. A defect's structure is a minimum from a search about one site. It needn't be the lowest there, nor its charge the stable one. The cell has one defect for about 100 O, and a uniform background cancels any charge. Its O are matched to the perfect film's by the least movement, which also names any vacant site, and a distance from the defect is from the nearest of that site and its H. r²SCAN and LAK are meta-GGAs, and HSE06 is a screened hybrid. A shift is a core electron's binding energy, as XPS sees it, less its element's mean in the perfect cell. An initial-state shift has no hole, and is that of the depth of r²SCAN's 1s level, for the metals too. A shift with the hole comes from the cost in total energy of taking an electron from one atom's O 1s, In 3d, Ga 2p or Zn 2p shell and out of the cell, while the valence electrons relax, without spin, and the atoms and the other core electrons are held. That cost less the 1s level's depth is set against its mean over eight O, or two atoms of that metal, drawn at random from the perfect cell, and the difference is added to the initial-state shift. A defect's cell is aligned with the perfect one on the levels of the half of the atoms that lie furthest from the defect. The atoms described are any hydroxyl's O, the nearest metal to any H on metal and, where electrons are trapped, the nearby metal or pair of metals whose spheres gain most s electrons in r²SCAN. Beside an H, those must also match the metals that hold the electrons in our DFT code. If that leaves no O or no metal, the most changed one is added, which is that within 4 Å whose 1s level the defect moves most, up or down. In, Ga and Zn count as bonded to O within 2.65, 2.35 and 2.5 Å, and to H within 2.45, 2.2 and 2.25, and H to O within 1.3.", "film's_making": "The film is modelled by 8 cubic, periodic and stoichiometric cells of 168 atoms, with no surface and no hydrogen of their own. A learned potential cooled each from a melt, at 10 K/ps from 1,900 to 700 K, in a swollen box that it then released, which left it less dense, with wider voids. r²SCAN relaxed the cells to zero pressure, though a cube keeps a shear stress of about 1 GPa, and aged them: it put a vacancy (neutral, and +2) or a proton at each O, or a hydride beside each metal atom, relaxed, undid that and relaxed again, and kept any form that was over 0.04 eV lower with no O–O or metal–metal bond. A wider search can still find lower ones. A sputtered or ALD film isn't made so, and its structure may differ.", "known_errors": "An initial-state shift can have the wrong sign beside a defect: in our first 450 or so defects, r²SCAN's hole added 0.4 to 1.0 eV at a hydroxyl, and took 0.3 to 1.0 eV from a metal with trapped electrons, 0.2 ± 0.1 from a hydride's metal and 0.1 ± 0.2 from an O beside a vacancy. Beside a charged defect that was alone, with no free carriers, the shifts would be roughly 0.2 eV higher for each positive charge and lower for each negative one, which can be 100% of them, and that isn't added. The few drawn atoms leave the zero of the shifts with a hole unsure by about 0.04 eV, or 8% of a shift of 0.5 eV. In five defects' cells, a cutoff of 600 eV or four k-points moved r²SCAN's shifts by at most 0.01 eV, or 2% of their mean size. Between gases, such shifts were within about 5% of those of PySCF with all electrons, though each metal had only two or three gases. No larger cell was tried, and no second code has repeated a film.", "lab_check": "Against hydroxyls' measured O 1s shifts in eight crystalline hydroxides and oxyhydroxides, r²SCAN's were 14% (0.16 eV) off on average, mostly too small, which passes our bar of 25%. LAK's and HSE06's were 12% off. In amorphous InGaZnO₄, ZnGa₂O₄ and ZnAl₂O₄, seven separations of O 1s from a metal's line, less the same in that metal's own oxide, were 92% (0.23 eV) off in r²SCAN, which misses that bar, though the sources themselves scatter by 0.1 to 0.3 eV. The shifts of metal–metal bonds in GaSe and InSe had the right sign and were 33% too small, but are too few for a test. No shift at a vacancy or a hydride was checked.", "series": "XPS shifts: added H atoms in amorphous InGaZnO₄ of low density (5.24 g/cm³)", "cell": {"name": "cell 1, site 110", "atoms_with_no_defect": "In24 Ga24 Zn24 O96", "side_Å": 13.43, "film's_density_g/cm³": 5.24}, "charge": "−1", "hydrogen_is": "H on metal", "atoms_within_4_Å_of_the_defect_or_described_below,_by_their_numbers_in_this_cell,_xyz_in_Å": "H 168: 0.00 0.00 0.00; Zn 63: -0.93 -1.15 0.75; Zn 69: 1.26 0.79 -0.94; O 82: 2.46 -0.71 -1.09; O 148: -2.80 -0.92 0.09; O 165: 1.81 2.41 0.11; O 110: -1.32 -0.78 2.70; O 156: 2.41 -0.99 1.98; O 143: -0.91 -3.12 0.73; Ga 36: 2.81 -1.79 0.34; O 100: 0.23 2.01 2.71; O 113: 1.24 1.65 -2.70; O 126: -1.52 -1.90 -2.50; In 21: -2.93 -0.32 -1.91; In 2: 1.92 0.71 3.00; Zn 66: 0.67 3.34 1.33; O 119: -1.20 3.17 -1.54; Zn 71: -3.27 -0.41 2.10; O 149: 1.84 -3.42 0.57", "about_this_form": ["This form came from a search for H on metal, which usually isn't the lowest at this charge: in r²SCAN a hydroxyl beside a metal–metal bond is often lower.", "The film doesn't go back once this defect is undone, so its changes include a lasting rearrangement."], "atoms": [{"line": "O 1s of atom 165", "is": "the most changed O within 4 Å", "neighbours_(and_how_many_O_each_metal_has)": "Ga at 1.84 Å (4 O), Zn at 1.91 Å (4 O), Zn at 2.01 Å (3 O)", "from_the_defect_Å": 3.02, "in_the_perfect_film": "Zn at 1.85 Å (3 O), Zn at 1.91 Å (4 O), In at 2.12 Å (5 O)", "moved_from_there_Å": 1.17, "initial-state_shift_in_r²SCAN_eV": 0.2, "of_which_the_change_from_the_perfect_film_eV": 0.66, "shift_with_the_hole_eV": {"r²SCAN": 0.22, "LAK": 0.24, "HSE06": 0.21}}, {"line": "Zn 2p of atom 63", "is": "the nearest metal to an H on metal", "neighbours": "O at 1.97, 2.00 and 2.03 Å; H at 1.66 Å; nearest metal Zn at 2.80 Å", "from_the_defect_Å": 1.66, "in_the_perfect_film": "O at 1.90, 1.92, 2.03 and 2.05 Å; nearest metal In at 3.13 Å", "moved_from_there_Å": 1.88, "initial-state_shift_in_r²SCAN_eV": 0.56, "of_which_the_change_from_the_perfect_film_eV": 0.79, "shift_with_the_hole_eV": {"r²SCAN": 0.28, "LAK": 0.31, "HSE06": 0.25}}], "other_atoms_within_4_Å": {"columns": "the atom (and its neighbours), its distance from the defect in Å, its initial-state shift in r²SCAN, and the change in that from the perfect film, in eV", "rows": ["Zn 69 (3 O and 1 H, was 3 O) 1.75 0.21 -0.01", "O 82 (Ga2Zn) 2.78 -0.16 -0.11", "O 148 (InZn3, was In2Zn2) 2.95 -0.14 0.18", "O 110 (InGaZn2, was InGaZn) 3.10 0.41 0.56", "O 156 (In2Ga) 3.27 0.16 0.39", "O 143 (InGaZn) 3.33 0.00 0.16", "Ga 36 (4 O) 3.35 -0.07 -0.07", "O 100 (In2Zn2) 3.38 0.51 0.63", "O 113 (GaZn2) 3.40 -0.20 -0.31", "O 126 (In2Ga) 3.49 -0.23 0.21", "In 21 (5 O) 3.51 -0.19 0.09", "In 2 (5 O) 3.63 0.80 0.78", "Zn 66 (4 O) 3.65 0.35 0.42", "O 119 (InGaZn) 3.72 -0.10 -0.01", "Zn 71 (4 O) 3.91 0.17 -0.22", "O 149 (Ga3) 3.93 0.26 -0.03"]}, "initial-state_shifts_in_r²SCAN_of_the_cell's_96_O": {"mean_change_from_the_perfect_film_of_the_11_within_4_Å_eV": 0.21, "greatest_eV": {"here": 0.86, "at_the_same_sites_in_the_perfect_film": 0.74}, "number_over_+0.8_eV": {"here": 1, "at_the_same_sites_in_the_perfect_film": 0}}, "rough_addition_to_the_shifts_beside_the_defect_if_it_were_alone,_with_no_background_or_free_carriers,_as_a_point_charge_in_the_film's_calculated_static_permittivity_eV": -0.25, "mean_seconds_for_one_hole_on_16_vCPUs,_with_the_last_two_starting_from_r²SCAN's_orbitals": {"the start in PBEsol": 312, "r²SCAN": 516, "LAK": 618, "HSE06": 2997}, "run_times": ["r²SCAN ground state, with core levels and field gradients, in VASP, 2 runs (168 to 169 atoms): 537 to 1,159 s each on 16 vCPUs (AMD EPYC, Intel Xeon).", "single points with a core hole in r²SCAN, then LAK, then HSE06, in VASP, 2 runs (169 atoms): 4,204 to 4,685 s each on 16 vCPUs (AMD EPYC).", "LAK ground state, with core levels and field gradients, in VASP (169 atoms): 867 s on 16 vCPUs (AMD EPYC).", "HSE06 ground state, with core levels and field gradients, in VASP (169 atoms): 3,921 s on 16 vCPUs (AMD EPYC)."]}